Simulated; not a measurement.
{"formula": "NbSeSCl2", "space_group": "P-1", "property": "spin–orbit splittings at the band edges", "method": {"name": "r²SCAN with spin–orbit coupling", "program": "dft", "known_error": "In our tests on 11 semiconductors with no atom heavier than tellurium, r²SCAN's split-off energies were typically 5% under the measured ones (in Carrier and Wei, arXiv:cond-mat/0403409), while its gaps are usually too narrow, and its spin splittings have had only one test against measurement (Sakano et al., arXiv:1205.3005)."}, "notes": ["The bands, and so the gap, were made self-consistent with spin–orbit coupling, with no atom moved.", "The crystal has an inversion, which with time reversal keeps every level twofold, so no band's spins are split.", "Coordinates of k are in the reciprocal axes of the conventional cell.", "The remaining notes are on the crystal's structure and ground state.", "The gap in r²SCAN+rVV10 is typically 20 to 30% too narrow, by our tests."], "structure": {"cell": {"a": 6.29, "b": 6.442, "c": 7.3, "alpha": 67.18, "beta": 67.19, "gamma": 60.82}, "sites": [["Nb", "2i", 0.1275, 0.2433, -0.0001], ["Se", "2i", 0.0754, 0.6003, 0.6644], ["S", "2i", 0.2535, 0.4619, 0.1281], ["Cl", "2i", 0.1707, 0.9802, 0.7809], ["Cl", "2i", 0.4155, 0.8526, 0.2197]], "relaxed_in": "r²SCAN+rVV10", "starting_structure": "a calculated one, made by putting other elements into a structure from the Materials Project or the Crystallography Open Database and relaxing it with the learned potential PET-OMat"}, "values": {"r²SCAN_gap_without_the_coupling_eV": 1.54, "r²SCAN_gap_with_the_coupling_eV": 1.54, "valence_top_at": "near k = (0.04, 0.46, 0.5)", "conduction_bottom_at": "Γ", "valence_spin_splitting_meV": 0, "valence_spin_splitting_coefficient_α_eV_Å": 0, "conduction_spin_splitting_meV": 0, "conduction_spin_splitting_coefficient_α_eV_Å": 0}, "ground_state": {"method": "r²SCAN+rVV10", "program": "dft", "energy_above_hull_meV_per_atom": 1, "magnetic_order": "none"}, "notes_on_the_results": {"notes": ["Without the coupling, neither edge is a threefold level that lies clear of the other bands, so no split-off energy is given."]}, "run_times": {"this_property": ["r²SCAN single point, 2 runs (10 atoms): 6 s (48 k-points) and 21 s (180 k-points) on 4 vCPUs (AMD EPYC).", "r²SCAN single point with band energies, 3 runs (10 atoms, 48 k-points): from 12 s (bands at 15 k-points) to 25 s (bands at 197 k-points) on 4 vCPUs (Intel Xeon), summing to 50 s.", "r²SCAN+SOC single point with band energies (10 atoms, 48 k-points, with a search for the band edges over many further k-points): 19 s on 16 vCPUs (Intel Xeon).", "Together these used 10 vCPU-minutes."]}}